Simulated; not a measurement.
{"formula": "Cs2CeCl4F2", "space_group": "C2/m", "property": "band gap", "method": {"name": "HSE06, without phonons or spin–orbit coupling, but for the values that name the coupling", "program": "dft", "known_error": "In our three tests on gaps that end in an empty f level, HSE06 without spin–orbit coupling lay 0 to 1.1 eV above the measured optical gap."}, "notes": ["HSE06's band edges were sought on its k-mesh, at points where the ground state's bands lie at or near their edges, and where its own levels pointed to a narrower gap. So a place that symmetry doesn't fix is usually taken from those bands, and is only rough.", "Coordinates of k are in the reciprocal axes of the conventional cell."], "values": {"band_gap_eV": 3.41, "gap_type": "direct", "valence_top_at": "near k = (0.11, 0, 0.33)", "conduction_bottom_at": "near k = (0.11, 0, 0.33)", "least_direct_gap_eV": 3.41, "band_gap_with_spin_orbit_eV": 3.34}, "structure": {"cell": {"a": 11.936, "b": 7.576, "c": 5.843, "beta": 100.42}, "sites": [["Cs", "4i", 0.3341, 0, 0.6782], ["Ce", "2a", 0, 0, 0], ["Cl", "8j", 0.1007, 0.2534, 0.7945], ["F", "4i", 0.1398, 0, 0.2736]], "relaxed_in": "r²SCAN+rVV10", "starting_structure": "a calculated one, made by putting other elements into a structure from the Materials Project or the Crystallography Open Database and relaxing it with the learned potential PET-OMat"}, "ground_state": {"method": "r²SCAN+rVV10", "program": "dft", "energy_above_hull_meV_per_atom": 27, "band_gap_eV": 2.01, "magnetic_order": "none"}, "notes_on_the_results": {"notes": ["The conduction bands are as low at the zone-boundary point k = (0.5, 0.5, 0), to within 0.01 eV.", "The gap with spin–orbit coupling is HSE06's, less the 0.07 eV that the coupling takes from the gap in r²SCAN on this structure."]}, "run_times": {"this_property": ["HSE06 single point with band energies (9 atoms, 36 k-points, bands at 5 k-points): 2.5 min on 16 vCPUs (Intel Xeon).", "r²SCAN single point, 2 runs (9 atoms): 14 s (36 k-points) and 25 s (180 k-points) on 4 vCPUs (Intel Xeon).", "r²SCAN single point with band energies, 2 runs (9 atoms, 36 k-points): 12 s (bands at 25 k-points) and 35 s (bands at 85 k-points) on 4 vCPUs (Intel Xeon).", "r²SCAN+SOC single point with band energies (9 atoms, 36 k-points, with a search for the band edges over many further k-points): 15 s on 16 vCPUs (Intel Xeon).", "Together these used 49 vCPU-minutes.", "Of these, the runs added for a study of the band edges with spin–orbit coupling (methods run: r²SCAN, r²SCAN+SOC) used 9.7 vCPU-minutes.", "A calculation may also rest on runs that weren't added for it."]}}